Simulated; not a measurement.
{"subject": "A step of wet etching: the P–O bond of PO(OH)₂–OSi(OH)₃, attacked in water by HF₂⁻, with 3 further water molecules", "context": "The cluster is a free molecule that stands for one site of phosphosilicate glass, with no lattice to hold it. The etchant is met in buffered and dilute HF. Clusters and etchants are crossed systematically, so this needn't be a workable etch, and one step's rate isn't a film's etch rate.", "cluster_smiles": "O=[P:1](O)(O)[O:2][Si](O)(O)O", "etchant_smiles": "[F-:3].F", "numbered_atoms": "1 is the centre, 2 leaves it, and 3 or an atom like it attacks. Protons on N, O, S and halogens are free to move, so the names are of the starting forms.", "total_charge": -1, "method": {"search": "A learned potential (OrbMol-v2), with a correction for the solvent that we fitted to DFT, searched at random for the complexes, intermediates and saddles, with protons passing directly or by way of the other molecules. It kept only paths on which the named etchant breaks the named bond, though a water may bind the centre too, and which leave the cluster's other bonds whole. So an attack by another of the molecules, on another bond or on a capping group may be faster. Most of that search ran on a quicker network that we taught to copy the potential, which then refined the lowest. All structures are closed shells, so no path by way of radicals, or of the solid's own electrons and holes, was searched.", "structures_and_vibrations": "B3LYP-D4 in PySCF, in a C-PCM continuum of water with SMD's radii (but at least 2 Å for metals), then converged the lowest candidates, followed each saddle downhill to both its ends by relaxations in short steps, and gave the vibrations, by differences of its forces. Its basis is def2-SVP on H to F, and def2-TZVP on heavier atoms without the main groups' f functions, with diffuse functions on N, chalcogens and halogens. Every structure, vibration and energy here is from DFT or beyond. ", "energies": "Final energies are single points by PySCF, in the def2-TZVPD basis with density fitting, in SMD's continuum of water at 25 °C, with SMD18's radii for Br and I and at least 2 Å for each metal. Elements past Kr have def2's scalar-relativistic core potentials, and there is no other relativity, no spin–orbit coupling and no counterpoise correction. The second continuum is C-PCM, with 1.2 times the van der Waals radii (1.32 Å for H, and at least 2.4 Å for metals) and no surface tensions. The values in a vacuum are on the same structures. There most ions with two or more negative charges don't bind their last electrons, which only the basis holds in. CCSD(T) is a composite estimate of its basis limit in a vacuum, with ωB97M-V's solvation energy added: Hartree–Fock in quadruple zeta, MP2's correlation extrapolated from triple and quadruple zeta (both by PySCF), and Psi4's DLPNO-CCSD(T) less its local MP2 in triple zeta, with its normal cut-offs, but for a tight one on pairs and looser ones on triples. The bases are jun-cc-pV(n+d)Z for H, B to F and Al to Cl, cc-pwCVnZ for the d block, and aug-cc-pwCVnZ less its highest diffuse shell for the heavier p block, with core potentials from Cu on. The d block's outer cores and the heavier p block's d shells are correlated, and other cores are frozen. On 14 small reactions of ours, the local approximation was 0.014 eV (0.6% of their mean size) from canonical CCSD(T) on average, and at most 0.04 eV (3%), and bound every complex a little too weakly.", "charges_and_bond_orders": "Charges, Wiberg's bond orders (both in intrinsic atomic orbitals) and frontier levels are ωB97M-V's in SMD. Atoms are numbered by their lines in that point's own structure, and angles are in degrees.", "free_energies": "A free energy adds to each method's energy the zero-point and thermal terms of a rigid rotor and harmonic oscillator, with Grimme's free-rotor entropy for soft modes, at 1 mol/L. Each state is the lowest arrangement that was found for it, with no symmetry number or entropy of conformers, so values are for one bond. Changes of conformer and of hydrogen bonds, the moves of protons away from an intermediate's centre or within the reactants' and products' complexes, and a metal's uptake of water are all taken to be fast.", "barriers_and_rates": "The barrier is the largest rise in free energy along the path, from the separate reactants, their complex, or any intermediate that is reached before that rise's top. B3LYP-D4, with estimated thermal terms, judges which minima off the path are so reached. But where such a minimum seemed deep enough to raise the barrier, and its way in lay within about 30 kJ/mol of that top, ωB97M-V at 25 °C settles it for all methods. Every method's barrier is along the path that is lowest by ωB97M-V, which needn't be its own lowest. Rates are Eyring's, with no tunnelling or recrossing. The continuum is that of pure water at 25 °C at every temperature, which is a rough stand-in for a hot or concentrated bath, and its own entropy is counted in the energy. Bringing molecules together costs a gas's entropy here, so a barrier from the separate reactants probably grows too fast with temperature, by roughly 15 kJ/mol in 100 K, and these rates give no reliable activation energy."}, "known_errors": "These calculations missed their check against measurements, in every method. On 31 measured rates of molecules in water, ωB97M-V's barriers are 13 kJ/mol (17%) off on average, which is over a hundredfold in rate. It orders 49 of 53 clearly different pairs of molecules' rates rightly, but its differences are about as far off as the measured ones are large. Against 19 etch rates of Si, Ge and their compounds, each taken as one site's barrier, it's 27 kJ/mol (30%) off, and orders only 16 of 21 clear pairs rightly, so it doesn't predict selectivities. Its 22 activation energies are 30 kJ/mol (51%) too low on average. No molecule tested an oxidation, fluoride's attack on Si, or any bond of Si or Ge but Si–O, and nothing tested HfO₂, ZrO₂, a low-k film or any III–V compound but AlN. For 11 hydrolyses on phosphorus, ωB97M-V's barriers are 12 kJ/mol (12%) off on average. In our own tests, three new searches in place of the one, with an earlier and less thorough way of following them up, moved 102 barriers by 4 kJ/mol (6%) on average, 13 of them by over 10, and by at most 26. Converging and vibrating the structures again in a triple-zeta basis on every atom moved 21 smaller cases' barriers by 1.2 kJ/mol (1.4%) on average, and by at most 4. The forces leave out the grid's response. Adding it, on a finer grid, moved 34 structures' free energies by 0.3 kJ/mol on average (0.4% of a typical barrier), and by at most 3.", "separate_reactants": {"about": "The zero of every level is the cluster alone at 1 mol/L, and the etchant together with its waters at 1 mol/L, each in the continuum. The etchant's waters are arranged as in a further search, for forms with fewer hydrogen bonds, whose softer vibrations lower the free energy. ", "cluster": {"centre": "P2", "centre's_charge": 2.28, "centre's_neighbours": [{"atoms": "P2–O5", "group": "O(Si), which leaves", "length_ang": 1.571, "bond_order": 0.75, "charge": -0.98, "hydrogen_bonds_accepted": 0}, {"atoms": "P2–O1", "group": "OH", "length_ang": 1.581, "bond_order": 0.79, "charge": -0.85, "hydrogen_bonds_accepted": 0, "angle_from_the_leaving_atom": 106}, {"atoms": "P2–O3", "group": "O", "length_ang": 1.468, "bond_order": 1.23, "charge": -1.06, "hydrogen_bonds_accepted": 0, "angle_from_the_leaving_atom": 115}, {"atoms": "P2–O4", "group": "OH", "length_ang": 1.585, "bond_order": 0.77, "charge": -0.85, "hydrogen_bonds_accepted": 0, "angle_from_the_leaving_atom": 101}], "highest_filled_eV": -11.441, "lowest_empty_eV": 0.511}, "etchant_with_its_waters": {"molecules": "HF₂⁻ + 3 H₂O", "highest_filled_eV": -11.33, "imaginary_modes_counted_as_real_per_cm": ["52i"]}}, "mechanism": "associative: the centre takes a new group, and the bond breaks afterwards", "lowest_path_found": [{"point": "the reactants' complex", "molecules": "SiH₄PO₇⁻ + 2 HF + 3 H₂O", "free_energy_at_25_C_kJ_per_mol": {"ωB97M-V": -16.0, "PBE0-D3(BJ)": -30.1, "r²SCAN-D4": -35.3, "LC-ωPBE-D3(BJ)": -15.6, "ωB97M-V in C-PCM": -21.5}, "energy_without_thermal_terms_by_ωB97M-V_kJ_per_mol": -93.6, "centre": "P2", "centre's_charge": 2.25, "centre's_neighbours": [{"atoms": "P2–O5", "group": "O(Si), which leaves", "length_ang": 1.594, "bond_order": 0.7, "charge": -0.99, "hydrogen_bonds_accepted": 0}, {"atoms": "P2–O1", "group": "O", "length_ang": 1.495, "bond_order": 1.09, "charge": -1.07, "hydrogen_bonds_accepted": 1, "angle_from_the_leaving_atom": 108}, {"atoms": "P2–O3", "group": "OH", "length_ang": 1.581, "bond_order": 0.79, "charge": -0.89, "hydrogen_bonds_accepted": 0, "angle_from_the_leaving_atom": 104}, {"atoms": "P2–O4", "group": "O", "length_ang": 1.521, "bond_order": 0.97, "charge": -1.0, "hydrogen_bonds_accepted": 1, "angle_from_the_leaving_atom": 109}]}, {"point": "saddle 1", "what": "Between the two ends of its descents, P2–F10 forms and H16 moves from F10 to O4.", "unstable_mode_per_cm": "222i", "that_mode_mostly_changes": ["P2–F10", "F10–H16"], "free_energy_at_25_C_kJ_per_mol": {"ωB97M-V": 85.3, "PBE0-D3(BJ)": 83.0, "r²SCAN-D4": 74.7, "LC-ωPBE-D3(BJ)": 91.7, "ωB97M-V in C-PCM": 80.3}, "energy_without_thermal_terms_by_ωB97M-V_kJ_per_mol": 2.9, "centre": "P2", "centre's_charge": 2.25, "centre's_neighbours": [{"atoms": "P2–O5", "group": "O(Si), which leaves", "length_ang": 1.625, "bond_order": 0.67, "charge": -1.0, "hydrogen_bonds_accepted": 0}, {"atoms": "P2–O1", "group": "OH", "length_ang": 1.57, "bond_order": 0.84, "charge": -0.86, "hydrogen_bonds_accepted": 0, "angle_from_the_leaving_atom": 98}, {"atoms": "P2–O3", "group": "O", "length_ang": 1.519, "bond_order": 0.98, "charge": -0.96, "hydrogen_bonds_accepted": 2, "angle_from_the_leaving_atom": 103}, {"atoms": "P2–O4", "group": "OH", "length_ang": 1.593, "bond_order": 0.81, "charge": -0.84, "hydrogen_bonds_accepted": 0, "angle_from_the_leaving_atom": 94}, {"atoms": "P2–F10", "group": "F", "length_ang": 2.103, "bond_order": 0.24, "charge": -0.77, "hydrogen_bonds_accepted": 0, "angle_from_the_leaving_atom": 170}], "other_changing_bonds": [{"atoms": "F10–H16", "length_ang": 1.797, "bond_order": 0.06}]}, {"point": "intermediate 1", "what": "an adduct", "molecules": "SiH₅PO₇F⁻ + HF + 3 H₂O", "free_energy_at_25_C_kJ_per_mol": {"ωB97M-V": 66.6, "PBE0-D3(BJ)": 64.4, "r²SCAN-D4": 56.4, "LC-ωPBE-D3(BJ)": 71.8, "ωB97M-V in C-PCM": 62.0}, "energy_without_thermal_terms_by_ωB97M-V_kJ_per_mol": -16.6, "centre": "P2", "centre's_charge": 2.25, "centre's_neighbours": [{"atoms": "P2–O5", "group": "O(Si), which leaves", "length_ang": 1.68, "bond_order": 0.6, "charge": -1.02, "hydrogen_bonds_accepted": 0}, {"atoms": "P2–O1", "group": "OH", "length_ang": 1.592, "bond_order": 0.81, "charge": -0.86, "hydrogen_bonds_accepted": 0, "angle_from_the_leaving_atom": 92}, {"atoms": "P2–O3", "group": "O", "length_ang": 1.539, "bond_order": 0.92, "charge": -0.97, "hydrogen_bonds_accepted": 2, "angle_from_the_leaving_atom": 98}, {"atoms": "P2–O4", "group": "OH", "length_ang": 1.616, "bond_order": 0.78, "charge": -0.84, "hydrogen_bonds_accepted": 0, "angle_from_the_leaving_atom": 89}, {"atoms": "P2–F10", "group": "F", "length_ang": 1.772, "bond_order": 0.43, "charge": -0.65, "hydrogen_bonds_accepted": 0, "angle_from_the_leaving_atom": 171}]}, {"point": "saddle 2", "what": "Between the two ends of its descents, P2–O5 breaks, H16 moves from O4 to O14, H20 moves from F11 to O5 and H26 moves from O14 to F11.", "unstable_mode_per_cm": "165i", "that_mode_mostly_changes": ["P2–O5", "O5–H20"], "free_energy_at_25_C_kJ_per_mol": {"ωB97M-V": 85.2, "PBE0-D3(BJ)": 84.7, "r²SCAN-D4": 70.6, "LC-ωPBE-D3(BJ)": 94.3, "ωB97M-V in C-PCM": 81.5}, "energy_without_thermal_terms_by_ωB97M-V_kJ_per_mol": 3.1, "centre": "P2", "centre's_charge": 2.26, "centre's_neighbours": [{"atoms": "P2–O5", "group": "O(Si), which leaves", "length_ang": 2.061, "bond_order": 0.3, "charge": -0.99, "hydrogen_bonds_accepted": 1}, {"atoms": "P2–O1", "group": "O", "length_ang": 1.499, "bond_order": 1.07, "charge": -1.01, "hydrogen_bonds_accepted": 2, "angle_from_the_leaving_atom": 91}, {"atoms": "P2–O3", "group": "OH", "length_ang": 1.597, "bond_order": 0.79, "charge": -0.83, "hydrogen_bonds_accepted": 0, "angle_from_the_leaving_atom": 83}, {"atoms": "P2–O4", "group": "OH", "length_ang": 1.57, "bond_order": 0.84, "charge": -0.85, "hydrogen_bonds_accepted": 0, "angle_from_the_leaving_atom": 87}, {"atoms": "P2–F10", "group": "F", "length_ang": 1.64, "bond_order": 0.54, "charge": -0.59, "hydrogen_bonds_accepted": 0, "angle_from_the_leaving_atom": 169}], "other_changing_bonds": [{"atoms": "O5–H20", "length_ang": 1.33, "bond_order": 0.32}, {"atoms": "F11–H20", "length_ang": 1.055, "bond_order": 0.5}]}, {"point": "the products' complex", "molecules": "HPO₃F⁻ + SiH₄O₄ + F⁻ + H₃O⁺ + 2 H₂O", "free_energy_at_25_C_kJ_per_mol": {"ωB97M-V": -7.6, "PBE0-D3(BJ)": -22.7, "r²SCAN-D4": -31.6, "LC-ωPBE-D3(BJ)": -4.5, "ωB97M-V in C-PCM": -6.5}, "energy_without_thermal_terms_by_ωB97M-V_kJ_per_mol": -96.7, "centre": "P2", "centre's_charge": 2.28, "centre's_neighbours": [{"atoms": "P2–O5", "group": "OH(Si), which leaves", "length_ang": 5.1, "bond_order": 0, "charge": -0.95, "hydrogen_bonds_accepted": 0}, {"atoms": "P2–O1", "group": "O", "length_ang": 1.489, "bond_order": 1.11, "charge": -1.06, "hydrogen_bonds_accepted": 1}, {"atoms": "P2–O3", "group": "O", "length_ang": 1.499, "bond_order": 1.07, "charge": -1.04, "hydrogen_bonds_accepted": 1}, {"atoms": "P2–O4", "group": "OH", "length_ang": 1.578, "bond_order": 0.78, "charge": -0.87, "hydrogen_bonds_accepted": 1}, {"atoms": "P2–F10", "group": "F", "length_ang": 1.601, "bond_order": 0.59, "charge": -0.56, "hydrogen_bonds_accepted": 0}]}], "barrier": {"at_25_C_kJ_per_mol": {"ωB97M-V": 101.3, "PBE0-D3(BJ)": 114.8, "r²SCAN-D4": 110.0, "LC-ωPBE-D3(BJ)": 110.0, "ωB97M-V in C-PCM": 103.0}, "range_over_the_methods_kJ_per_mol": 13.5, "that_range_as_percent_of_ωB97M-V's_barrier": 13, "by_ωB97M-V_it_runs": "from the reactants' complex to saddle 1", "its_parts_by_ωB97M-V_kJ_per_mol": {"energy_in_a_vacuum": 118.1, "the_continuum": -21.5, "zero_point_energy": 4.7, "thermal_enthalpy": 0.4, "minus_T_times_entropy": -0.3}, "the_same_rise_by_the_structures'_B3LYP-D4_kJ_per_mol": 120.3}, "rates": [{"celsius": 25, "barrier_by_ωB97M-V_kJ_per_mol": 101.3, "log10_of_the_rate_per_second_with_1_mol_per_L_of_etchant": {"ωB97M-V": -5.0, "PBE0-D3(BJ)": -7.3, "r²SCAN-D4": -6.5, "LC-ωPBE-D3(BJ)": -6.5, "ωB97M-V in C-PCM": -5.2}, "log10_of_the_dilute_rate_constant_from_the_separate_reactants_by_ωB97M-V_L_per_mol_s": -2.2}, {"celsius": 80, "barrier_by_ωB97M-V_kJ_per_mol": 101.2, "log10_of_the_rate_per_second_with_1_mol_per_L_of_etchant": {"ωB97M-V": -2.1, "PBE0-D3(BJ)": -4.1, "r²SCAN-D4": -3.4, "LC-ωPBE-D3(BJ)": -3.4, "ωB97M-V in C-PCM": -2.3}}], "net_reaction": {"about": "That bond's reaction with the neutral reagent, between separate molecules in the continuum with no explicit water, each at 1 mol/L but for water, which is pure. Against eight measured equilibria, ωB97M-V's net reactions are 28 kJ/mol (109%) too favourable for the four in which HF replaces a borate's OH, and 6 (47%) off on average for the rest. Against the NBS tables (Wagman et al., J. Phys. Chem. Ref. Data 11, Suppl. 2, 1982), ωB97M-V in SMD hydrates a lone HF 14 kJ/mol (43%) too weakly, and a water 4 kJ/mol (16%) too strongly, which by itself makes the side with HF too high.", "smiles": "F + O=P(O)(O)O[Si](O)(O)O >> O=P(O)(O)F + O[Si](O)(O)O", "free_energy_at_25_C_kJ_per_mol": {"ωB97M-V": -16.0, "PBE0-D3(BJ)": -13.6, "r²SCAN-D4": -19.7, "LC-ωPBE-D3(BJ)": -12.0, "CCSD(T)": -13.4, "ωB97M-V in C-PCM": -10.0}, "energy_without_thermal_terms_by_ωB97M-V_kJ_per_mol": -3.5}, "other_saddles_or_held_points": {"about": "These are the structures' own B3LYP-D4 energies, with no thermal terms, above the reactants' complex. None is on the paths above.", "list": [{"between": ["the reactants' complex", "an adduct"], "is_a_saddle": true, "energy_kJ_per_mol": 110.0, "changing_bonds_ang": ["P–F 2.10", "O–H 1.23", "F–H 1.88", "F–H 1.12"]}, {"between": ["the reactants' complex", "an intermediate with the bond broken and nothing in its place"], "is_a_saddle": false, "energy_kJ_per_mol": 135.7, "changing_bonds_ang": ["P–O 3.33"]}, {"between": ["the products' complex", "an intermediate with the bond broken and nothing in its place"], "is_a_saddle": false, "energy_kJ_per_mol": 137.4, "changing_bonds_ang": ["P–F 3.24"]}, {"between": ["the products' complex", "an adduct"], "is_a_saddle": true, "energy_kJ_per_mol": 140.8, "changing_bonds_ang": ["O–H 1.06", "P–O 2.16", "O–H 1.92", "O–H 1.44"]}]}, "starts_in_the_search": 8603, "series": ["PO(OH)₂ bound to a bridge, in which what changes is the group that leaves", "PO(OH)₂–OSi(OH)₃ with each etchant"], "structures_ang": {"the separate cluster": ["O -0.582 2.115 -0.240", "P 0.172 1.199 -1.285", "O 1.062 1.993 -2.139", "O -0.923 0.339 -2.044", "O 0.894 0.078 -0.455", "Si 0.481 -0.945 0.788", "O 0.092 -2.417 0.239", "O -0.746 -0.121 1.479", "O 1.769 -1.212 1.728", "H -0.997 1.615 0.496", "H -1.496 0.835 -2.657", "H -0.673 -2.530 -0.346", "H -1.244 -0.471 2.234", "H 2.190 -0.479 2.203"], "the reactants' complex": ["O 2.092 0.607 -1.339", "P 0.637 0.951 -1.304", "O 0.436 2.463 -1.720", "O -0.296 0.082 -2.132", "O 0.150 0.915 0.213", "Si -0.997 0.351 1.241", "O -2.259 1.386 1.109", "O -0.366 0.448 2.736", "O -1.498 -1.136 0.833", "F 2.182 -0.314 2.728", "F 0.054 -2.227 -2.513", "O 0.465 -2.811 0.059", "O 2.603 -1.215 0.582", "O -1.971 3.258 -0.997", "H -2.192 2.641 -0.265", "H -0.090 -1.185 -2.344", "H -3.133 1.153 1.455", "H 0.576 0.165 2.835", "H -0.817 -1.827 0.622", "H 0.340 -2.762 -0.919", "H 1.875 -1.867 0.405", "H 0.474 -3.752 0.288", "H 2.489 -0.515 -0.121", "H 2.382 -0.716 1.737", "H -2.646 3.098 -1.675", "H -0.491 2.810 -1.513"], "saddle 1": ["O 1.353 -1.932 -0.325", "P 1.225 -0.452 -0.834", "O 1.514 0.678 0.139", "O 1.478 -0.191 -2.385", "O -0.393 -0.411 -0.971", "Si -1.643 0.637 -0.770", "O -1.968 0.851 0.806", "O -2.971 -0.031 -1.457", "O -1.358 2.060 -1.505", "F 3.311 -0.670 -0.996", "F 1.562 0.328 2.513", "O -0.718 -2.956 0.840", "O 0.949 3.216 -0.697", "O -0.890 -0.860 2.592", "H 1.561 0.473 1.498", "H 2.450 -0.239 -2.514", "H 0.009 -0.482 2.720", "H -2.976 -0.164 -2.416", "H -0.536 2.561 -1.256", "H 0.493 -2.324 0.056", "H -0.866 -2.262 1.529", "H -1.518 -2.946 0.292", "H 1.525 3.479 -1.431", "H 1.310 2.355 -0.380", "H -1.622 0.209 1.478", "H -1.284 -0.927 3.475"], "intermediate 1": ["O 1.384 -1.957 -0.304", "P 1.359 -0.456 -0.833", "O 1.539 0.710 0.156", "O 1.393 -0.136 -2.416", "O -0.320 -0.444 -0.900", "Si -1.553 0.608 -0.748", "O -1.909 0.900 0.815", "O -2.892 -0.074 -1.415", "O -1.288 2.019 -1.524", "F 3.115 -0.646 -0.976", "F 1.461 0.369 2.508", "O -0.787 -2.969 0.832", "O 0.998 3.221 -0.691", "O -0.929 -0.879 2.614", "H 1.503 0.513 1.471", "H 2.306 -0.115 -2.748", "H -0.035 -0.480 2.723", "H -2.854 -0.333 -2.347", "H -0.480 2.538 -1.277", "H 0.497 -2.298 0.021", "H -0.915 -2.277 1.525", "H -1.587 -2.926 0.286", "H 1.596 3.470 -1.411", "H 1.333 2.349 -0.364", "H -1.626 0.242 1.498", "H -1.308 -0.948 3.503"], "saddle 2": ["O -1.085 -0.784 -1.240", "P -1.685 -0.166 -0.013", "O -2.005 -1.071 1.263", "O -1.759 1.394 0.147", "O 0.172 -0.048 0.872", "Si 1.625 -0.304 0.172", "O 1.912 0.677 -1.102", "O 2.826 0.145 1.210", "O 1.870 -1.886 -0.168", "F -3.268 -0.225 -0.437", "F 0.214 1.021 3.003", "O -0.199 -3.318 -1.200", "O 0.108 0.688 -3.140", "O 0.109 2.989 1.070", "H -1.188 -1.268 1.753", "H -0.957 1.914 0.467", "H 1.280 0.717 -1.861", "H 2.941 -0.380 2.014", "H 1.131 -2.450 -0.508", "H 0.192 0.521 2.074", "H -0.684 -2.458 -1.254", "H -0.682 -3.842 -0.543", "H -0.327 1.548 -3.250", "H -0.484 0.172 -2.539", "H -0.321 3.837 1.262", "H 0.262 2.574 1.943"], "the products' complex": ["O -1.567 -1.542 -2.019", "P -2.144 -0.597 -1.024", "O -2.041 0.882 -1.243", "O -1.679 -1.010 0.427", "O 1.908 0.376 1.916", "Si 2.004 -0.677 0.679", "O 1.821 0.169 -0.717", "O 3.494 -1.354 0.677", "O 0.920 -1.899 0.771", "F -3.714 -0.903 -0.963", "F 0.073 2.253 1.821", "O -1.924 0.664 2.324", "O 0.999 -1.193 -2.807", "O 0.075 2.150 -0.588", "H -0.793 1.673 -0.861", "H -1.825 -0.315 1.180", "H 1.559 -0.344 -1.544", "H 3.724 -1.987 1.374", "H -0.030 -1.662 0.673", "H 1.209 1.083 1.931", "H -1.196 1.329 2.178", "H -2.752 1.167 2.282", "H 1.001 -0.671 -3.624", "H 0.041 -1.324 -2.581", "H 0.797 1.464 -0.732", "H 0.041 2.269 0.471"]}, "run_times": ["search by a learned potential (OrbMol-v2) plus a model of solvation (26 atoms): 1,326 s on 32 vCPUs (Intel Xeon).", "convergence of saddles, with the descents to their ends, by B3LYP-D4 in C-PCM water, in PySCF, 6 runs (26 atoms): 630 to 903 s each on 8 vCPUs (AMD EPYC, Intel Xeon).", "relaxation of the lowest candidates by B3LYP-D4 in C-PCM water, in PySCF, 4 runs (14 to 26 atoms): 173 to 482 s each on 8 vCPUs (AMD EPYC, Intel Xeon).", "vibrations by B3LYP-D4 in C-PCM water, in PySCF, 5 runs (26 atoms): 441 to 778 s each on 32 vCPUs (AMD EPYC, Intel Xeon).", "def2-TZVPD single points in PySCF, in four functionals in SMD water, and in ωB97M-V also in C-PCM and a vacuum, 8 runs (26 atoms): 601 to 1,264 s each on 8 vCPUs (AMD EPYC, Intel Xeon).", "search by a learned potential (OrbMol-v2) plus a model of solvation, 2 runs (12 to 14 atoms): 189 to 333 s each on 16 vCPUs (AMD EPYC).", "vibrations by B3LYP-D4 in C-PCM water, in PySCF (14 atoms): 196 s on 16 vCPUs (AMD EPYC).", "relaxation of the lowest candidates by B3LYP-D4 in C-PCM water, in PySCF, 4 runs (2 to 12 atoms): 12 to 105 s each on 4 vCPUs (AMD EPYC).", "vibrations by B3LYP-D4 in C-PCM water, in PySCF, 4 runs (2 to 12 atoms): 7 to 189 s each on 4 vCPUs (AMD EPYC).", "search by a learned potential (OrbMol-v2) plus a model of solvation, 3 runs (2 to 9 atoms): 11 to 208 s each on 4 vCPUs (AMD EPYC).", "def2-TZVPD single points in PySCF, in four functionals in SMD water, and in ωB97M-V also in C-PCM and a vacuum, 5 runs (2 to 14 atoms): 11 to 249 s each on 4 vCPUs (AMD EPYC, Intel Xeon)."]}